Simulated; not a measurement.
{"title": "The residual resistivity of IrAl (CsCl type) with H between the sites, 2.8 for each 100 of all its sites", "composition, at.%": {"Ir": 48.6, "Al": 48.6, "H": 2.8}, "the perfect crystal": "IrAl (CsCl type), Pm-3m (221)", "series": ["The residual resistivity of IrAl (CsCl type) with H between the sites", "The residual resistivity of IrAl (CsCl type) with defects, about 3 for each 100 of all the crystal's sites", "The residual resistivity of conductors with H between the sites, about 3 for each 100 of all the crystal's sites"], "method": "The Kubo–Greenwood formula, summed by our own script on the levels and velocities of plane-wave PAW DFT in VASP 6.6.1, in r²SCAN, PBEsol and LDA, all on structures that PBEsol relaxed at 400 eV on 2×2×2 k-points. Each method has one self-consistent run on each cell, on 8 other inequivalent k-points, at 400 eV, with a Gaussian smearing of 0.1 eV and the PBE PAW datasets H, Al and Ir. The runs have no spin, and no moments were tried. A periodic cell conducts perfectly by itself, so each one's conductivity, as a mean over directions, was summed with an added scattering rate η of 0.1 to 0.5 eV (a Lorentzian's half width), and fitted to 1/(ρ + aη) + cη. The result is the cells' mean ρ, and the extrapolation is our own. The atoms are at rest, so it leaves out phonons, as well as grain boundaries, surfaces, spin–orbit coupling and localisation beyond the cell.", "structures found by": "Three supercells of different shapes each had 106 Ir and 106 Al sites. In each, 6 H atoms were put at random, but at least 2.1 Å apart, on images of one place. That place is the lowest that the learned potential PET-MAD found for a lone one, by relaxing it from 4 holes and points between neighbours. Each cell was shaken and relaxed on PET-MAD, and PBEsol then relaxed its atoms and its cell. The disorder is frozen in, and wasn't annealed. We didn't calculate whether the crystal would hold so much, or would hold it in this form, so a real film may instead have other defects, clusters or a second phase.", "our tests": "We compared about 680 of our results with about 3 defects for each 100 sites, in PBEsol, with the dilute limit by another method and program, which they needn't match exactly. In hosts with ample carriers, about 530 defects with no spin gave a median of 0.99 times that limit, with four fifths between 0.78 and 1.22 times, and all between 0.3 and 2.5. Another 70 weak scatterers, whose limit is under 5 µΩ·cm, gave 0.8 to 2.3 times, and 34 that were run with spin 0.2 to 1.9. In semimetals and other hosts with few carriers, 46 gave 0.1 to 3.3 times. That leaves out the cases that we call unresolved and ten whose guests lay in another place, and no larger amount was compared. The functionals share these errors, so their spread is no bound on them.", "lab check": "This method narrowly passed its lab check on crystals. r²SCAN (or PBEsol, for three with moments) was off by a factor of 1.32 on average, where our limit for passing is 1.35, against the measured residual resistivities of 21 crystals with 2 to 26% of vacancies or solutes. It gave 0.6 to 1.3 times the measured value, but 3.5 times for one nitride whose perfect crystal is unstable. It put in the right order all ten pairs that differ only in amount, and whose measured values differ by over 20%. None had interstitials or exchanged atoms, and none was of NiAl, TiN, Ru, Mo, Rh or Ir.", "doubts": ["Spin–orbit coupling, which these values lack, raised the resistivity of a lone defect of their sort by 67% in our other runs.", "Some of these results are doubtful; see the notes after them."], "results": {"r²SCAN": {"the same for the perfect crystal, which should give zero, µΩ·cm": 1.2, "states at the Fermi level, per eV and atom": 0.24, "the perfect crystal's states there": 0.18}}, "the methods' range, as % of their mean": 17, "the resistivity over the number of defects for each 100 of all the sites, µΩ·cm": {"r²SCAN": 8.4}, "the first cell": {"vectors, Å": [[0.004, -11.854, 6.153], [2.966, -5.927, -12.305], [14.833, 2.96, 3.079]], "atoms, Å": [["H", 14.83, -2.96, 4.62], ["H", 2.97, -8.9, -1.54], ["H", 5.97, -10.38, 6.13], ["H", 1.5, 0.0, -0.02], ["H", 11.86, 0.0, -1.55], ["H", 5.93, -14.81, -1.53], ["Al", 4.46, -10.36, -7.66], ["Al", 4.45, -16.29, -4.64], ["Al", 4.44, -13.33, -4.64], ["Al", 4.44, -13.31, -1.53], ["Al", 4.46, -10.37, -4.64], ["Al", 4.47, -10.39, -1.52], ["Al", 4.47, -10.39, 1.59], ["Al", 4.47, -10.35, 4.58], ["Al", 4.46, -7.39, -7.71], ["Al", 4.46, -7.39, -4.66], ["Al", 4.45, -7.42, -1.53], ["Al", 4.45, -7.4, 1.58], ["Al", 4.44, -7.37, 4.6], ["Al", 4.45, -4.45, -7.7], ["Al", 4.44, -4.46, -4.58], ["Al", 4.44, -4.48, -1.52], ["Al", 4.44, -4.47, 1.54], ["Al", 7.42, -10.35, -7.69], ["Al", 4.45, -13.33, 1.59], ["Al", 4.48, -1.54, -1.55], ["Al", 4.48, -1.53, 1.57], ["Al", 7.44, -16.29, -4.61], ["Al", 7.42, -13.29, -4.63], ["Al", 7.41, -13.33, -1.54], ["Al", 7.41, -10.35, -4.61], ["Al", 7.39, -10.37, -1.54], ["Al", 7.42, -10.38, 1.54], ["Al", 7.48, -10.39, 4.6], ["Al", 7.41, -7.39, -7.7], ["Al", 7.41, -7.4, -4.61], ["Al", 7.4, -7.43, -1.53], ["Al", 7.42, -7.42, 1.55], ["Al", 7.45, -7.37, 4.6], ["Al", 10.39, -13.3, -4.6], ["Al", 7.42, -4.45, -7.7], ["Al", 7.43, -4.46, -4.57], ["Al", 7.43, -4.47, -1.52], ["Al", 7.43, -4.47, 1.55], ["Al", 10.4, -10.36, -7.68], ["Al", 7.43, -13.33, 1.58], ["Al", 7.48, -1.52, -1.54], ["Al", 7.47, -1.53, 1.58], ["Al", 10.38, -7.41, -7.68], ["Al", 10.42, -4.46, -10.75], ["Al", 10.36, -13.34, -1.55], ["Al", 10.38, -10.35, -4.61], ["Al", 10.37, -10.36, -1.55], ["Al", 10.38, -10.36, 1.49], ["Al", 10.38, -10.37, 4.62], ["Al", 10.38, -7.4, -4.61], ["Al", 10.38, -7.41, -1.54], ["Al", 10.39, -7.41, 1.54], ["Al", 10.4, -7.42, 4.61], ["Al", 13.34, -13.34, -4.61], ["Al", 10.36, -4.44, -7.69], ["Al", 10.37, -4.45, -4.62], ["Al", 10.4, -4.44, -1.54], ["Al", 10.4, -4.45, 1.54], ["Al", 10.41, -4.45, 4.62], ["Al", 10.37, -1.49, -4.66], ["Al", 10.39, -1.49, -1.54], ["Al", 10.39, -1.5, 1.59], ["Al", 13.36, -7.43, -7.66], ["Al", 10.36, 1.48, 1.58], ["Al", 13.33, -13.33, -1.55], ["Al", 13.35, -10.37, -4.61], ["Al", 13.35, -10.36, -1.55], ["Al", 13.36, -10.35, 1.5], ["Al", 13.36, -10.36, 4.61], ["Al", 13.34, -7.41, -4.61], ["Al", 13.35, -7.4, -1.54], ["Al", 13.37, -7.4, 1.54], ["Al", 13.35, -7.41, 4.62], ["Al", 13.31, -7.41, 7.69], ["Al", 13.33, -4.45, -7.67], ["Al", 13.33, -4.44, -4.62], ["Al", 13.34, -4.43, -1.56], ["Al", 13.36, -4.47, 1.5], ["Al", 13.35, -4.46, 4.62], ["Al", 16.3, -10.39, -4.57], ["Al", 13.35, -1.48, -4.67], ["Al", 13.35, -1.48, -1.56], ["Al", 13.35, -1.49, 1.54], ["Al", 13.34, -1.49, 4.63], ["Al", 13.32, 1.47, 1.57], ["Al", 16.29, -4.47, -7.66], ["Al", 16.28, -13.32, -1.52], ["Al", 16.32, -10.37, -1.52], ["Al", 16.33, -10.36, 1.55], ["Al", 1.47, -13.34, 1.54], ["Al", 16.3, -7.41, -4.58], ["Al", 16.31, -7.41, -1.57], ["Al", 1.48, -10.37, -1.53], ["Al", 1.46, -10.38, 1.59], ["Al", 1.48, -10.36, 4.61], ["Al", 16.32, -4.44, -4.63], ["Al", 16.31, -4.43, -1.6], ["Al", 1.49, -7.42, -1.59], ["Al", 1.48, -7.41, 1.58], ["Al", 4.45, -13.35, -7.64], ["Al", 16.33, -1.46, -4.62], ["Al", 1.47, -4.43, -4.64], ["Al", 1.49, -4.46, -1.58], ["Al", 1.49, -4.45, 1.53], ["Al", 1.47, -1.52, -1.55], ["Al", 4.45, -7.44, -10.75], ["Ir", 2.96, -11.86, -9.04], ["Ir", 17.62, -2.98, -9.21], ["Ir", 2.95, -14.84, -6.14], ["Ir", 2.98, -14.81, -3.09], ["Ir", 2.96, -11.86, -6.09], ["Ir", 2.97, -11.83, -3.06], ["Ir", 2.97, -11.84, 0.04], ["Ir", 2.96, -11.87, 3.11], ["Ir", 2.97, -8.91, -9.24], ["Ir", 2.97, -8.88, -6.23], ["Ir", 2.97, -8.88, -3.26], ["Ir", 2.97, -8.9, 0.19], ["Ir", 2.97, -8.88, 3.14], ["Ir", 2.97, -5.92, -9.26], ["Ir", 2.97, -5.91, -6.19], ["Ir", 2.97, -5.95, -3.12], ["Ir", 2.95, -5.95, 0.0], ["Ir", 2.95, -5.91, 3.11], ["Ir", 2.98, -2.95, -6.14], ["Ir", 2.96, -2.98, -3.07], ["Ir", 2.97, -2.97, 0.0], ["Ir", 3.18, -0.02, -0.02], ["Ir", 5.96, -14.83, -6.2], ["Ir", 5.93, -14.81, -3.25], ["Ir", 5.94, -11.84, -6.15], ["Ir", 5.93, -11.86, -3.09], ["Ir", 5.93, -11.88, 0.03], ["Ir", 5.96, -11.85, 3.12], ["Ir", 5.94, -8.89, -9.23], ["Ir", 5.94, -8.87, -6.17], ["Ir", 5.91, -8.89, -3.09], ["Ir", 5.92, -8.91, 0.03], ["Ir", 5.96, -8.89, 3.11], ["Ir", 5.95, -8.71, 6.13], ["Ir", 5.93, -5.92, -9.27], ["Ir", 5.94, -5.9, -6.15], ["Ir", 5.93, -5.94, -3.06], ["Ir", 5.93, -5.97, 0.02], ["Ir", 5.94, -5.92, 3.09], ["Ir", 5.93, -2.96, -5.97], ["Ir", 5.94, -2.99, -2.99], ["Ir", 5.94, -3.04, 0.04], ["Ir", 5.95, -2.97, 3.09], ["Ir", 6.04, -0.19, 0.02], ["Ir", 8.88, -14.82, -3.11], ["Ir", 8.91, -11.78, -6.15], ["Ir", 8.89, -11.84, -3.08], ["Ir", 8.89, -11.85, -0.02], ["Ir", 8.93, -11.86, 3.05], ["Ir", 8.9, -8.86, -6.16], ["Ir", 8.89, -8.89, -3.08], ["Ir", 8.89, -8.89, -0.01], ["Ir", 8.92, -8.89, 3.07], ["Ir", 8.89, -8.89, 6.16], ["Ir", 8.9, -5.93, -9.24], ["Ir", 8.9, -5.92, -6.15], ["Ir", 8.9, -5.93, -3.06], ["Ir", 8.91, -5.94, 0.01], ["Ir", 8.92, -5.93, 3.09], ["Ir", 8.87, -2.96, -6.15], ["Ir", 8.92, -2.98, -3.07], ["Ir", 8.92, -2.98, 0.02], ["Ir", 8.92, -2.98, 3.1], ["Ir", 8.94, -0.01, 0.03], ["Ir", 11.83, -14.82, -3.07], ["Ir", 11.87, -11.85, -6.15], ["Ir", 11.86, -11.84, -3.1], ["Ir", 11.86, -11.85, -0.09], ["Ir", 11.87, -11.85, 2.88], ["Ir", 11.87, -8.89, -6.14], ["Ir", 11.86, -8.88, -3.08], ["Ir", 11.87, -8.88, -0.02], ["Ir", 11.87, -8.91, 3.06], ["Ir", 11.86, -8.91, 6.17], ["Ir", 11.86, -5.94, -9.19], ["Ir", 11.86, -5.93, -6.14], ["Ir", 11.86, -5.92, -3.08], ["Ir", 11.87, -5.93, -0.01], ["Ir", 11.88, -5.94, 3.08], ["Ir", 11.86, -5.93, 6.16], ["Ir", 11.85, -2.97, -6.17], ["Ir", 11.86, -2.95, -3.11], ["Ir", 11.87, -2.95, -0.01], ["Ir", 11.89, -2.98, 3.08], ["Ir", 11.86, 0.0, 0.17], ["Ir", 11.86, -0.01, 3.17], ["Ir", 14.76, -14.82, -3.04], ["Ir", 14.82, -11.85, -3.07], ["Ir", 14.84, -11.85, -0.01], ["Ir", 14.82, -11.84, 3.05], ["Ir", 14.85, -8.9, -6.12], ["Ir", 14.82, -8.89, -3.06], ["Ir", 14.84, -8.89, -0.01], ["Ir", 14.83, -8.89, 3.08], ["Ir", 14.83, -8.89, 6.2], ["Ir", 14.82, -5.94, -6.12], ["Ir", 14.82, -5.92, -3.1], ["Ir", 14.85, -5.93, -0.05], ["Ir", 14.85, -5.92, 3.08], ["Ir", 14.82, -5.92, 6.19], ["Ir", 14.83, -2.96, -6.15], ["Ir", 14.83, -2.95, -3.12], ["Ir", 14.83, -2.96, -0.09], ["Ir", 14.84, -2.97, 2.9], ["Ir", 14.81, 0.0, 0.0], ["Ir", 14.83, -0.01, 3.08]]}, "notes_on_the_results": {"doubts": ["In PBEsol and LDA the cells differ so much that the value is over 15% unsure.", "In r²SCAN, PBEsol and LDA a higher range of η moves the value by over 20%.", "The perfect crystal should give zero, but gives 2.0 µΩ·cm in PBEsol and 2.2 µΩ·cm in LDA, as the fit can take low transitions between a crystal's own bands for scattering. This value may be too high by about as much."]}, "run_times": ["relaxations with the learned potential PET-MAD, and not DFT, 5 runs (55 to 218 atoms): 24 to 40 s each on 4 vCPUs (AMD EPYC, Intel Xeon).", "PBEsol relaxation, in VASP, 4 runs (212 to 218 atoms): 726 to 2,663 s each on 32 vCPUs (AMD EPYC).", "r²SCAN single point with optical matrix elements, in VASP, 6 runs (212 to 218 atoms): 1,689 to 2,662 s each on 32 vCPUs (AMD EPYC, Intel Xeon).", "PBEsol single point with optical matrix elements, in VASP, 6 runs (212 to 218 atoms): 1,143 to 1,846 s each on 32 vCPUs (AMD EPYC, Intel Xeon).", "LDA single point with optical matrix elements, in VASP, 6 runs (212 to 218 atoms): 776 to 2,999 s each on 32 vCPUs (AMD EPYC, Intel Xeon)."]}